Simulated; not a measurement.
{"formula": "UNi2Ge2", "space_group": "I4/mmm", "property": "surface energy and work function", "of": {"face": "(0 0 1)", "terminations": ["Ge, with 2 Ni at 1.12 Å beneath it as cut", "U, with Ge at 1.25 Å beneath it as cut"]}, "method": {"name": "r²SCAN on a slab", "program": "dft", "known_error": "In our r²SCAN tests on four faces of Fe and Ni, work functions were 0.25 to 1.0 eV too low, and Fe's mean surface energy matched measurement; other magnets' are untested."}, "notes": ["The slab was started in the crystal's magnetic order, and no other was tried at the face.", "Its f electrons can settle in other orbitals than the crystal's, which isn't checked directly. In our tests that moved a metal's surface energy by about 0.1 J/m², and made an oxide's far too high.", "The surface stress is rough: in our test on one face of a metal, it went from 0.8 to 1.9 N/m with the mesh and the thickness.", "The moments are sizes, for each element's outermost atoms, however deep those lie. Each is within a sphere whose radius is about 0.4 of its atom's shortest bond, so a change in that bond at the face changes the value by that alone.", "The cut breaks 23.5 U–Ge (3.18 Å), 23.5 U–Ni (3.14 Å) and 5.9 Ge–Ge (2.49 Å) bonds per nm², for the two new faces together.", "The slab's two sides differ, so its energy and stress are their means, and any pair of numbers is in the order of the terminations.", "The slab is bare and stoichiometric. A learned potential (PET-OMat) chose its cut and starting positions, from which r²SCAN relaxed it, with its middle held. A reconstruction may have been missed, and no other thickness was tried.", "The values leave out spin–orbit coupling.", "The remaining notes are on the crystal's structure and ground state.", "A real form can lie above another if it is made at high pressure or temperature. DFT can also misrank two forms, as r²SCAN puts rutile above anatase, and hcp Co above bcc.", "A partly filled 5f shell has several states in r²SCAN, and a calculation can end in one that is up to 0.1 eV per atom above the lowest, with another gap and another ranking of the magnetic orders. In our tests, r²SCAN's volumes for metals with moments on uranium ran from 4% too small to 7% too large.", "DFT can miss strong correlation in the 5f bands of uranium, so the real states at the Fermi level may be quite different.", "r²SCAN can give a metal moments that are too large, or that the real one lacks, and can choose the wrong order."], "caution": "Some of these results are doubtful; see the notes after them.", "values": {"mean_surface_energy_J_per_m2": 1.58, "work_function_eV": [4.68, 2.75], "mean_tensile_surface_stress_averaged_over_directions_N_per_m": 0.4, "outer_atoms_move_out_from_slab_middle_A": [{"Ge": -0.1}, {"U": -0.33}], "moment_within_spheres_of_topmost_atoms_μB": [{"U": 2.42}, {"U": 2.55}], "their_moment_within_spheres_in_the_crystal_μB": [{"U": 2.36}, {"U": 2.36}]}, "structure": {"cell": {"a": 4.13, "c": 9.462}, "sites": [["U", "2a", 0, 0, 0], ["Ni", "4d", 0, 0.5, 0.25], ["Ge", "4e", 0, 0, 0.3683]], "relaxed_in": "r²SCAN", "starting_structure": "a measured one from the Crystallography Open Database", "slab": {"atoms": 20, "thickness_A": 18.9, "surface_cell": {"a": 4.13, "b": 4.13, "gamma": 90.0}}}, "ground_state": {"method": "r²SCAN", "program": "dft", "energy_above_hull_meV_per_atom": 13, "magnetic_order": "antiferromagnetic", "kind_of_order_is_decided_in_this_method": false}, "notes_on_the_results": {"notes": ["Those differ slightly, which adds to the error of any difference between the runs, and can by itself fail a check.", "Another cut of this face gives 1.62 J/m².", "The remaining notes are on the crystal's structure and ground state.", "The crystal lies 13 meV per atom above another structure of this formula, one built by analogy with a form of UCo₂Ge₂, in space group P4/nmm.", "The ground state's moments on uranium are the spins alone, without the orbital moments that spin–orbit coupling brings. The real moments on uranium, and their order, may be quite different, and in many such metals they vanish.", "Its orders lie further apart than couplings of spins could put them, mostly by their fillings of the 5f orbitals, so the order is in doubt."]}, "run_times": {"this_property": ["The learned potential PET-OMat, first guess at the structure, which DFT may not use (10 atoms): 10 s on 4 vCPUs (Intel Xeon).", "The learned potential PET-OMat, screening and relaxations of candidate slabs, 3 runs (at most 96 atoms): from 58 s (1 face) to 5.3 min (12 faces) on 16 vCPUs (AMD EPYC), summing to 7.7 min.", "r²SCAN relaxation in a fixed cell (50 atoms, 27 k-points, spin-polarised, cell with vacuum, 8 steps): 16 s on one H100 GPU.", "r²SCAN relaxation in a fixed cell, 2 runs (30 atoms, 36 k-points, spin-polarised, cell with vacuum): 6.1 min (5 steps) and 7.3 min (7 steps) on 16 vCPUs (AMD EPYC).", "r²SCAN single point, 7 runs (spin-polarised): from 22 s (10 atoms, 1,372 k-points) to 4.7 min (30 atoms, 84 k-points, cell with vacuum) on 16 vCPUs (AMD EPYC), summing to 17 min.", "r²SCAN single point (10 atoms, 1,456 k-points, spin-polarised): 2.9 min on 4 vCPUs (AMD EPYC 9R45).", "r²SCAN relaxation in a fixed cell, 2 runs (spin-polarised, cell with vacuum, 5 steps): 5.2 min (20 atoms, 81 k-points) and 21 min (40 atoms, 45 k-points) on 16 vCPUs (AMD EPYC).", "r²SCAN single point (20 atoms, 196 k-points, spin-polarised, cell with vacuum): 3.7 min on 16 vCPUs (AMD EPYC).", "Together these used 18 vCPU-hours and 16 s of an H100.", "These runs were for 5 cuts of its faces together."]}}